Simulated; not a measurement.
{"formula": "AuAsSe", "space_group": "Pca2_1", "property": "electric field gradients and quadrupole couplings", "method": {"name": "r²SCAN+rVV10", "program": "dft", "known_error": "These runs use's own PAW data, which differ from the ground state's."}, "notes": ["The gradients are for atoms at rest. Vzz is the tensor's principal value of largest size. A coupling is the size of eQVzz/h, for the isotope's tabulated quadrupole moment Q (Stone, IAEA, INDC(NDS)-0833, 2021).", "Spin–orbit coupling is left out, which can move the gradients at and beside Au. In our tests it moved some heavy elements' by next to nothing, and Bi's in Bi₂Se₃ by over half.", "The remaining notes are on the crystal's structure and ground state.", "The crystal lies 16 meV per atom above another structure of this formula, one from our own calculations in space group Pbca."], "caution": "Some of these results are doubtful; see the notes after them.", "structure": {"cell": {"a": 8.079, "b": 5.978, "c": 5.791}, "sites": [["Au", "4a", 0.0025, 0.2413, 0], ["As", "4a", 0.1003, 0.1348, 0.3932], ["Se", "4a", 0.0964, 0.6386, 0.1003]], "relaxed_in": "r²SCAN+rVV10", "starting_structure": "a calculated one from the Open Quantum Materials Database"}, "values": {"sites": {"Au": {"Vzz_1e21_V_per_m2": 24.3, "asymmetry": 0.21, "Vzz_axis": "at 89° to its shortest bond (to As)", "isotope": "197Au", "quadrupole_coupling_size_MHz": 321, "highest_NQR_line_MHz": 162}, "As": {"Vzz_1e21_V_per_m2": 17.3, "asymmetry": 0.53, "isotope": "75As", "quadrupole_coupling_size_MHz": 130, "highest_NQR_line_MHz": 68.1}, "Se": {"Vzz_1e21_V_per_m2": -18.2, "asymmetry": 0.85}}}, "ground_state": {"method": "r²SCAN+rVV10", "program": "dft", "energy_above_hull_meV_per_atom": 16, "magnetic_order": "none"}, "notes_on_the_results": {"notes": ["By Löwdin's projections in the DFT code, Au's d orbitals hold 9.50 electrons, and dxy + dx²−y² − (dxz + dyz)/2 − dz² is −0.31, with z along the axis of Vzz. These counts move charge from anions to cations, so they compare only between sites with like neighbours, and to about 0.03 electron. A positive imbalance makes Vzz more positive, but uneven p orbitals, which aren't counted, often outweigh it.", "The gradient at Au is less sure than the known error says. Those of linear gold(I) were 11 to 38% too small, and those of square-planar gold(III) up to 1.9 mm/s off, most of all where the measured one is near zero.", "Where the asymmetry is near 1, Vzz's sign and axis say little.", "The remaining notes are on the crystal's structure and ground state.", "In r²SCAN+rVV10, a gap as narrow as this crystal's is often half the real one, or less."]}, "run_times": {"this_property": ["r²SCAN+rVV10 single point with electric field gradients (12 atoms, 150 k-points): 59 s on 4 vCPUs (Intel Xeon).", "r²SCAN+rVV10 single point (12 atoms, 150 k-points): 51 s on 4 vCPUs (AMD EPYC).", "Together these used 7.3 vCPU-minutes."]}}